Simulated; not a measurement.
{"formula": "InNb4Te4Se4", "space_group": "R3m", "property": "band gap and magnetic moments under pressure", "method": {"name": "r²SCAN+rVV10, from cells of slightly less and more volume with the shape and atoms relaxed, at 0 K", "program": "dft", "known_error": "In our tests of r²SCAN on nine mostly stiff crystals without moments, the gap's dE/d ln V was on average 1.0 eV from the measured one and its dE/dP 7 meV per GPa, though a soft crystal's error per GPa can be many times that, and those tests say nothing of a magnet's slopes."}, "notes": ["The slopes leave out spin–orbit coupling, which can change them.", "The remaining notes are on the crystal's structure and ground state.", "Without a U, the gap in r²SCAN+rVV10 of a compound with moments on an open d shell can be several times too narrow.", "r²SCAN+rVV10 can choose the wrong magnetic order, or give one to a crystal that really has none."], "caution": "Some of these results are doubtful; see the notes after them.", "structure": {"cell": {"a": 7.802, "c": 19.55}, "sites": [["In", "3a", 0, 0, 0], ["Nb", "3a", 0, 0, 0.3922], ["Nb", "9b", 0.2074, 0.7926, 0.1954], ["Te", "3a", 0, 0, 0.1372], ["Te", "9b", 0.1847, 0.8153, 0.9468], ["Se", "3a", 0, 0, 0.6261], ["Se", "9b", 0.1685, 0.8315, 0.4497]], "relaxed_in": "r²SCAN+rVV10", "starting_structure": "a calculated one, made by putting other elements into a structure from the Materials Project or the Crystallography Open Database and relaxing it with the learned potential PET-OMat"}, "values": {"gap_slope_with_pressure_meV_per_GPa": -21.2, "gap_slope_with_log_volume_eV": 1.2, "least_direct_gap_slope_with_log_volume_eV": -0.01, "log_moment_slope_with_log_volume": 1.83, "hydrostatic_bulk_modulus_GPa": 56.6}, "ground_state": {"method": "r²SCAN+rVV10", "program": "dft", "energy_above_hull_meV_per_atom": 20, "band_gap_eV": 0.44, "band_gap_with_spin_orbit_eV": 0.41, "magnetic_order": "ferromagnetic", "kind_of_order_is_decided_in_this_method": false}, "notes_on_the_results": {"notes": ["With 2% less and more volume (steps of 0.02 in ln V), and the shape and atoms relaxed, in the same magnetic order, the pressure changes by +1.19 and −1.07 GPa, which is a bulk modulus of 56.6 GPa. Each 1% of volume changes a by 0.34% and c by 0.31%.", "The r²SCAN+rVV10 gap changes by −24 meV when squeezed and by +24 meV when stretched, so dE/d ln V is 1.20 eV and dE/dP is −21.2 meV per GPa.", "The least direct gap changes by −1 meV when squeezed and by −1 meV when stretched, so its dE/d ln V is −0.01 eV and its dE/dP is 0.2 meV per GPa. The two sides differ, so that slope is rough.", "The integral of the spin density's size, which is 0.11 μB per atom, changes by −3.02% when squeezed and by +4.29% when stretched, so d ln m/d ln V is 1.83. The net moment doesn't change.", "A slope of under 1 eV in the volume is within the method's error, so even its sign is unsure.", "The remaining notes are on the crystal's structure and ground state.", "The crystal's relaxation began in space group F-43m with 13 atoms in the primitive cell, and didn't keep that symmetry.", "The magnetic order is undecided, since the orders that were compared may have ended in different structures or states."]}, "run_times": {"this_property": ["r²SCAN+rVV10 relaxation in a fixed cell, 5 runs (13 atoms, 5×5×5 k-mesh, spin-polarised): from 31 s (3 steps) to 75 s (6 steps) on 16 vCPUs (AMD EPYC), summing to 4.1 min.", "r²SCAN+rVV10 single point with band energies, 3 runs (13 atoms, 5×5×5 k-mesh, bands at 18 k-points, spin-polarised): 19 to 25 s each on 16 vCPUs (AMD EPYC), summing to 63 s.", "Together these used 83 vCPU-minutes."]}}